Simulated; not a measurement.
{"formula": "ThBi", "space_group": "Pm-3m", "property": "magnetic ground state among collinear orders", "method": {"name": "r²SCAN+rVV10", "program": "dft", "known_error": "On metals with no moment on V to Ni or in an f shell in our tests, it told rightly whether a magnet has a net moment or is an antiferromagnet in 4 of 7, gave moments to 7 of 18 that have no magnetic order, and made weak magnets' moments several times too large. Its competing phases and elements may have used one too. Put on one zero, their energies agreed within 0.13 meV per atom in nine of ten, but about one magnetic run in fifty ended in another state."}, "notes": ["The moments are spins alone, and a site's is that within a sphere whose radius is about 0.4 of its atom's shortest bond.", "The values with spin–orbit coupling rest on a further run, with no atom moved and the spins started along c. All the others leave it out.", "A real form can lie above another if it is made at high pressure or temperature. DFT can also misrank two forms, as r²SCAN puts rutile above anatase, and hcp Co above bcc.", "r²SCAN+rVV10 can give a metal moments that are too large, or that the real one lacks, and can choose the wrong order."], "caution": "Some of these results are doubtful; see the notes after them.", "structure": {"cell": {"a": 3.933}, "sites": [["Th", "1a", 0, 0, 0], ["Bi", "1b", 0.5, 0.5, 0.5]], "relaxed_in": "r²SCAN+rVV10", "starting_structure": "a calculated one from the Materials Project"}, "values": {"magnetic_order": "ferromagnetic", "kind_of_order_is_decided_in_this_method": false, "net_moment_μB_per_formula_unit": 0.73, "magnetisation_T": 0.14, "site_moments_μB": {"Th": 0.38}, "spin_polarisation_at_fermi_level_percent": -8, "with_spin_orbit": {"sizes_of_spin_moments_μB": {"Th": 0.35}, "net_spin_moment_μB_per_formula_unit": 0.69}, "without_it_on_the_same_k_points": {"sizes_of_spin_moments_μB": {"Th": 0.39}, "net_spin_moment_μB_per_formula_unit": 0.76}, "list_of_orders": [{"order": "parallel spins", "energy_meV_per_magnetic_atom": 0}, {"order": "spins opposed in 1/6 of the Th–Th pairs at 3.93 Å", "energy_meV_per_magnetic_atom": 5.8}, {"order": "no moments", "energy_meV_per_magnetic_atom": 30}]}, "ground_state": {"method": "r²SCAN+rVV10", "program": "dft", "energy_above_hull_meV_per_atom": 77}, "notes_on_the_results": {"notes": ["By their coarse meshes of k-points, the list's energies can be several meV off.", "The polarisation is averaged over about 0.1 eV, and is negative since it favours the minority spin.", "Another structure of this formula, one built by analogy with a form of CeBi, in space group Fm-3m, lies 60 meV per atom below the crystal.", "The magnetic order is undecided, since the lowest states are too close to rank with confidence. One of them has opposed spins and no net moment, and the values are for another.", "This is the lowest state found from six collinear starts. The list's distances and energies, per Th, are from rougher runs with fewer k-points, on the structure relaxed from parallel spins. With the two compared states relaxed and with the full k-points, the best other state lies 2.3 meV per Th higher. The best other state turns over less often than the simplest orders do, as with two layers up and two down. None of those simplest orders was found below the state without moments. Against parallel spins, that lies at +27 meV per Th with the full k-points."]}}